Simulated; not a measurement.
{"formula": "TiMnAu4", "space_group": "P4/mmm", "property": "relaxed structure and formation energy", "method": {"name": "r²SCAN", "program": "our DFT code", "known_error": "On magnetic metals in our tests, it missed measured formation enthalpies by 0.08 eV per atom and volumes by 2% on average. Its competing phases and elements may have used any of our builds. Put on one zero, their energies agreed within 0.13 meV per atom in nine of ten, but about one magnetic run in fifty ended in another state."}, "notes": ["A learned potential took the relaxation's first steps, and DFT finished it. No distortion of lower symmetry was looked for, except any that an order of spins or orbitals brings, so the crystal may be unstable against one.", "The values with spin–orbit coupling rest on a further run, with no atom moved and the spins started along c. All the others leave it out. In our tests on six compounds, our DFT code and VASP differed by 0.01 eV per atom on average in the coupling's effect on the formation energy.", "The hull is built from a list of measured and predicted phases of these elements, in the same method. Most of those were relaxed by a learned potential and then loosely by DFT, which in a few left the potential's cell as it was.", "In our tests the cohesive energies of 22 transition metals missed by 0.4 eV per atom on average, and a compound carries its elements' errors in proportion.", "The states at the Fermi level are averaged over about 0.1 eV.", "A label such as Au1 counts that element's sites, in the structure's order.", "The formation energy is relative to ω-Ti (lower in r²SCAN than its usual form), antiferromagnetic δ-Mn (lower in r²SCAN than its usual form) and fcc Au.", "Our list of phases has no other structure of this formula, so none was compared.", "r²SCAN can give a metal moments that are too large, or that the real one lacks, and can choose the wrong order."], "caution": "Some of these results are doubtful; see the notes after them.", "values": {"formation_energy_eV_per_atom": -0.379, "energy_above_hull_meV_per_atom": 16, "cohesive_energy_eV_per_atom": 3.98, "band_gap_eV": 0.0, "states_at_fermi_level_per_eV_per_atom": 0.43, "unenhanced_sommerfeld_coefficient_mJ_per_K2_per_mol_of_atoms": 1.01, "density_g_per_cm3": 14.59, "volume_Å3_per_atom": 16.89, "magnetic_order": "ferrimagnetic", "kind_of_order_is_decided_in_this_method": true, "net_moment_μB_per_formula_unit": 3.34, "formation_energy_with_spin_orbit_eV_per_atom": -0.401, "band_gap_with_spin_orbit_eV": 0.0, "states_at_fermi_level_with_spin_orbit_per_eV_per_atom": 0.44, "dimensions_of_bonding": 3, "is_polar": false, "nearest_neighbours_Å": {"Mn–Au": 2.79, "Ti–Au": 2.8}, "neighbours": {"Ti": "10 Au (8 at 2.80 and 2 at 2.94 Å) and 4 Ti at 3.42 Å", "Mn": "10 Au (8 at 2.79 and 2 at 2.92 Å)", "Au1": "4 Mn at 2.79 Å, 5 Au (1 at 2.81 and 4 at 2.85 Å) and 1 Ti at 2.94 Å", "Au2": "4 Ti at 2.80 Å, 5 Au at 2.85 Å and 1 Mn at 2.92 Å"}, "shortest_distances_of_other_pairs_Å": {"Mn–Mn": 3.42}, "lowest_mixture_of_other_formulas": [{"formula": "MnAu2", "space_group": "I4/mmm", "share_of_atoms": 0.5, "formation_energy_eV_per_atom": -0.299, "structure_is_from": "the Materials Project"}, {"formula": "TiAu2", "space_group": "Cmcm", "share_of_atoms": 0.5, "formation_energy_eV_per_atom": -0.489, "structure_is_from": "our own calculations"}], "energy_above_that_mixture_meV_per_atom": 16}, "structure": {"cell": {"a": 3.417, "c": 8.679}, "sites": [["Ti", "1a", 0, 0, 0], ["Mn", "1d", 0.5, 0.5, 0.5], ["Au", "2g", 0, 0, 0.3382], ["Au", "2h", 0.5, 0.5, 0.1641]], "relaxed_in": "r²SCAN", "before_relaxation": {"source": "a calculated one from the Alexandria database", "space_group": "P4/mmm", "cell": {"a": 3.423, "c": 8.796}, "sites": [["Ti", "1a", 0, 0, 0], ["Mn", "1d", 0.5, 0.5, 0.5], ["Au", "2g", 0, 0, 0.3389], ["Au", "2h", 0.5, 0.5, 0.162]]}}, "notes_on_the_results": {"notes": ["In a separate calculation of its elastic constants at 0 K, a strain lowered the structure's energy, so it came out mechanically unstable. These values are for it undistorted."]}, "run_times": {"relaxation_and_ground_state": ["The learned potential PET-OMat, first guess at the structure, which DFT may not use (6 atoms): 9 s on 4 vCPUs (AMD EPYC).", "Our DFT code, r²SCAN single point (6 atoms, 100 k-points, spin-polarised): 81 s on 4 vCPUs (AMD EPYC).", "Our DFT code, r²SCAN relaxation, 3 runs (spin-polarised): from 12 s (6 atoms, 384 k-points, 5 steps) to 51 s (24 atoms, 128 k-points, 5 steps) on 16 vCPUs (AMD EPYC), summing to 81 s.", "Our DFT code, r²SCAN single point, 8 runs (spin-polarised): from 11 s (6 atoms, 432 k-points, light settings) to 33 s (12 atoms, 256 k-points, light settings) on 4 vCPUs (AMD EPYC), summing to 2.5 min.", "Our DFT code, r²SCAN single point, 6 runs (spin-polarised): from 10 s (12 atoms, 256 k-points, light settings) to 48 s (24 atoms, 128 k-points, light settings) on 16 vCPUs (AMD EPYC), summing to 2.5 min.", "Our DFT code, r²SCAN single point with band energies (6 atoms, 800 k-points, bands at 205 k-points, spin-polarised): 10 s on 16 vCPUs (AMD EPYC).", "Our DFT code, r²SCAN single point with density of states (6 atoms, 216 k-points, 1,728-point k-mesh for the density of states, spin-polarised): 22 s on 4 vCPUs (AMD EPYC).", "Our DFT code, r²SCAN+SOC single point with density of states (6 atoms, 216 k-points, 1,728-point k-mesh for the density of states): 20 s on 16 vCPUs (AMD EPYC).", "Together these used 88 vCPU-minutes."]}}